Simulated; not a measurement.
{"formula": "ZnCr2Se2S2", "space_group": "F-43m", "property": "magnetic ground state among collinear orders", "method": {"name": "r²SCAN", "program": "dft", "known_error": "On insulators without a U in our tests, it told rightly whether a magnet has a net moment or is an antiferromagnet in 124 of 135, missed measured ordered moments by 0.4 μB on average, and gave an order to 9 of 22 that really have none. Its competing phases and elements may have used one too. Put on one zero, their energies agreed within 0.13 meV per atom in nine of ten, but about one magnetic run in fifty ended in another state."}, "notes": ["The moments are spins alone, and a site's is that within a sphere whose radius is about 0.4 of its atom's shortest bond."], "caution": "Some of these results are doubtful; see the notes after them.", "structure": {"cell": {"a": 10.255}, "sites": [["Zn", "4a", 0, 0, 0], ["Zn", "4c", 0.25, 0.25, 0.25], ["Cr", "16e", 0.6199, 0.6199, 0.6199], ["Se", "16e", 0.8652, 0.8652, 0.8652], ["S", "16e", 0.3839, 0.3839, 0.3839]], "relaxed_in": "r²SCAN", "starting_structure": "a calculated one from the Materials Project"}, "values": {"magnetic_order": "antiferromagnetic", "kind_of_order_is_decided_in_this_method": true, "net_moment_μB_per_formula_unit": 0.0, "site_moments_μB": {"Cr": [2.77, -2.77], "Se": [0.09, -0.09]}, "list_of_orders": [{"order": "the ground state's order (spins opposed in 2/3 of the Cr–Cr pairs at 3.51 Å, none at 3.75 Å and 2/3 at 6.29 Å)", "energy_meV_per_magnetic_atom": -9.6}, {"order": "parallel spins", "energy_meV_per_magnetic_atom": 0}, {"order": "spins opposed in 2/3 of the Cr–Cr pairs at 3.51 Å, 2/3 at 3.75 Å and 1/3 at 6.29 Å", "energy_meV_per_magnetic_atom": 19.1}, {"order": "spins opposed in none of the Cr–Cr pairs at 3.51 Å, 2/3 at 3.75 Å and 2/3 at 6.29 Å", "energy_meV_per_magnetic_atom": 19.8}]}, "ground_state": {"method": "r²SCAN", "program": "dft", "energy_above_hull_meV_per_atom": 11}, "notes_on_the_results": {"notes": ["By their coarse meshes of k-points, the list's energies can be several meV off.", "Spins are opposed in 2/3 of the Cr–Cr pairs at 3.48 Å and in none at 3.77 Å. The spins form (100) layers 2.5 to 2.7 Å apart, two up and two down.", "This is the lowest state found from seven collinear starts. The list's distances and energies, per Cr, are from rougher runs with fewer k-points, on the structure relaxed from parallel spins. With the two compared states relaxed and with the full k-points, this state lies 13.8 meV per Cr below parallel spins. The list leaves out further states, from +20 up.", "In its magnetic order, a distortion strains the crystal by up to 0.3% and shifts atoms by up to 0.01 Å, which is averaged out in the structure that is given.", "Without a U, the gap in r²SCAN of a compound with moments on an open d shell can be several times too narrow."]}}